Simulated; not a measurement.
{"formula": "ScPd5In4", "space_group": "P4/mmm", "property": "optical response and colour of a metal", "method": {"name": "r²SCAN", "program": "dft", "known_error": "In our tests on 21 metals, its reflectance near 633 nm missed the measured one by 4 percentage points in the median, but by 19 to 28 in copper, TiN and AuAl₂, and in an earlier test by 38 in VN."}, "notes": ["The spectrum is that of independent particles, without local fields or spin–orbit coupling. The free electrons' damping isn't calculated, but taken as 0.1 eV. The transitions between bands are smeared by 0.1 eV, and their lifetimes, which would smooth peaks and dips, are left out.", "A reflectance is a flat surface's at normal incidence, and the colour is that of its mirror reflection in daylight. They and ε are means over polarisations. The film is free-standing and has that mean ε, and the sunlight is AM1.5G. The sphere is far smaller than the wavelength, and a value for a range is a mean over photon energy.", "The lowest plasmon is taken as the first energy at which ε₁ rises through zero with an ε₂ under 2, or under 5 if that zero is sharp. The strongest peak of energy loss can lie far higher. Over 8 eV ε₁ often grazes zero, so the plasmon can be many eV wide, and another zero could have counted. Its energy hasn't been tested against measurement."], "structure": {"cell": {"a": 3.305, "c": 16.047}, "sites": [["Sc", "1a", 0, 0, 0], ["Pd", "1d", 0.5, 0.5, 0.5], ["Pd", "2h", 0.5, 0.5, 0.0975], ["Pd", "2h", 0.5, 0.5, 0.3004], ["In", "2g", 0, 0, 0.1989], ["In", "2g", 0, 0, 0.3998]], "relaxed_in": "r²SCAN", "starting_structure": "a calculated one from the Alexandria database"}, "values": {"unscreened_plasma_energy_of_free_electrons_eV": 6.07, "least_unscreened_plasma_energy_over_polarisations_eV": 5.15, "polarisation_of_plasmon_and_onset": "across c", "lowest_plasmon_eV": 11.6, "interband_onset_eV": null, "reflectance_percent": {"450 nm": 39, "550 nm": 53, "633 nm": 54, "650 nm": 55}, "permittivity_at_633_nm": {"ε1": -4.3, "ε2": 11}, "interband_ε2": {"0.5 eV": 65, "0.75 eV": 30, "1 eV": 17, "1.25 eV": 12, "1.5 eV": 11, "2 eV": 10, "3 eV": 9.2, "5 eV": 8.3}, "plasmonic_quality_−ε1/ε2_at_633_nm": 0.41, "colour_CIELAB": {"L*": 77, "a*": -1, "b*": 13, "C*": 13}, "sunlight_absorbed_by_an_opaque_piece_percent": 35, "daylight_through_a_10_nm_film_percent": 39, "width_of_hyperbolic_range_eV": 0.0, "absorption_of_a_small_sphere_in_water_um2_per_um3": {"400 to 700 nm": 26, "700 to 1350 nm": 6.2}, "mean_interband_ε2_from_800_to_2500_nm": 23}, "ground_state": {"method": "r²SCAN", "program": "dft", "energy_above_hull_meV_per_atom": 42, "magnetic_order": "none"}, "notes_on_the_results": {"notes": ["The free electrons' plasma energy is 6.07 eV (6.5 across c and 5.2 along c). The plasmon is given for light polarised across c, where the crystal conducts best. That polarisation's ε₁ first rises through zero at 2.66 eV, but with an ε₂ of 8.6 that is too damped to count as a plasmon. The lowest zero that is sharp, or has little loss, is the plasmon at 11.60 eV.", "Up to 8 eV, the mean ε₂ of the transitions between bands has a local peak of 9.0 at 4.7 eV. For light polarised across c, the ε₂ of the transitions between bands is already over 1 at 0.3 eV, the lowest energy that is looked at, so no onset is given. A clear window, in which it stays under 1 just above the plasmon, is looked for only where the plasmon lies under 5 eV.", "At 633 nm, by axis, ε is −2.1 + 11i across c and −8.7 + 9.1i along c. Depending on the polarisation, it reflects 48% across c and 66% along c, a contrast of 17 points by the unrounded values.", "The absorption of a small sphere of it in water has no strong, clear peak between 0.5 and 5 eV, but rises to 55 μm² per μm³ by 5 eV. The sphere's plasmon needs ε₁ near −3.5 and a small ε₂.", "From 4.75 eV to 5.32 eV, ε₁ is negative for one polarisation and positive for another, and that is the widest of several such stretches. But to count as hyperbolic it has to be larger in size than ε₂ in both, and no such range is 0.05 eV wide. Within that stretch it comes nearest at 5.08 eV, where ε is −1.2 + 7.8i across c and 1.6 + 8.3i along c."]}, "run_times": {"this_property": ["r²SCAN single point with independent-particle optics (10 atoms, 324 k-points, 162-point k-mesh for the optics, 161 bands, k·p interpolation between the k-points): 1.9 min on 4 vCPUs (AMD EPYC)."]}}